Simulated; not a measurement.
{"formula": "Li6Mn2O7", "space_group": "P-1", "property": "electric field gradients and quadrupole couplings", "method": {"name": "r²SCAN+U (U = 1.7 eV on Mn)", "program": "dft", "known_error": "In our tests on 74 crystals, none a known magnet or with a U, 83 quadrupole couplings lay typically 10% from the measured ones, but small ones can be far off, and in four salts with nearly degenerate d orbitals Fe's Mössbauer splittings were mostly 1.6 to 3 times too large."}, "notes": ["The gradients are for atoms at rest. Vzz is the tensor's principal value of largest size. A coupling is the size of eQVzz/h, for the isotope's tabulated quadrupole moment Q (Stone, IAEA, INDC(NDS)-0833, 2021). A site's number counts its element's sites in the structure's order.", "The gradients are those of the magnetic state, whose order, uneven filling of the orbitals or slight distortion can give a site a gradient or an asymmetry that the structure's symmetry forbids. Where it makes a site's atoms differ, the largest is given. An NQR line leaves out the hyperfine field of that order, which would split it.", "The remaining notes are on the crystal's structure and ground state.", "In our tests on oxides, the gap in r²SCAN with a U missed measured ones by 0.5 eV on average, and was about as often too wide as too narrow.", "r²SCAN+U can choose the wrong magnetic order, or give one to a crystal that really has none."], "caution": "Some of these results are doubtful; see the notes after them.", "structure": {"cell": {"a": 4.908, "b": 4.94, "c": 5.685, "alpha": 88.2, "beta": 73.24, "gamma": 78.19}, "sites": [["Li", "2i", 0.265, 0.5797, 0.4396], ["Li", "2i", 0.2762, 0.1309, 0.1681], ["Li", "2i", 0.2967, 0.1409, 0.691], ["Mn", "2i", 0.2453, 0.6378, 0.931], ["O", "1a", 0, 0, 0], ["O", "2i", 0.0048, 0.505, 0.771], ["O", "2i", 0.4635, 0.7604, 0.6442], ["O", "2i", 0.4858, 0.717, 0.1192]], "relaxed_in": "r²SCAN+U (U = 1.7 eV on Mn)", "starting_structure": "a calculated one from the Open Quantum Materials Database"}, "values": {"sites": {"Li1": {"Vzz_1e21_V_per_m2": 0.085, "asymmetry": 0.35, "isotope": "7Li", "quadrupole_coupling_size_MHz": 0.082, "highest_NQR_line_MHz": 0.042}, "Li2": {"Vzz_1e21_V_per_m2": 0.159, "asymmetry": 0.52, "isotope": "7Li", "quadrupole_coupling_size_MHz": 0.153, "highest_NQR_line_MHz": 0.08}, "Li3": {"Vzz_1e21_V_per_m2": 0.22, "asymmetry": 0.9, "isotope": "7Li", "quadrupole_coupling_size_MHz": 0.211, "highest_NQR_line_MHz": 0.119}, "Mn": {"Vzz_1e21_V_per_m2": 3.3, "asymmetry": 0.58, "Vzz_axis": "towards a neighbouring O", "isotope": "55Mn", "quadrupole_coupling_size_MHz": 26.3, "highest_NQR_line_MHz": 7.46}, "O1": {"Vzz_1e21_V_per_m2": 10.4, "asymmetry": 0.24, "isotope": "17O", "quadrupole_coupling_size_MHz": 6.47, "highest_NQR_line_MHz": 1.92}, "O2": {"Vzz_1e21_V_per_m2": -6.08, "asymmetry": 0.54, "isotope": "17O", "quadrupole_coupling_size_MHz": 3.76, "highest_NQR_line_MHz": 1.07}, "O3": {"Vzz_1e21_V_per_m2": 8.48, "asymmetry": 0.35, "isotope": "17O", "quadrupole_coupling_size_MHz": 5.25, "highest_NQR_line_MHz": 1.54}, "O4": {"Vzz_1e21_V_per_m2": -7.41, "asymmetry": 0.51, "isotope": "17O", "quadrupole_coupling_size_MHz": 4.59, "highest_NQR_line_MHz": 1.31}}}, "ground_state": {"method": "r²SCAN+U", "program": "dft", "energy_above_hull_meV_per_atom": 31, "magnetic_order": "antiferromagnetic"}, "notes_on_the_results": {"notes": ["By Löwdin's projections, Mn's d orbitals hold 5.00 electrons, and dxy + dx²−y² − (dxz + dyz)/2 − dz² is +0.05, with z along the axis of Vzz. These counts move charge from anions to cations, so they compare only between sites with like neighbours, and to about 0.03 electron. A positive imbalance makes Vzz more positive, but uneven p orbitals, which aren't counted, often outweigh it.", "Where the asymmetry is near 1, Vzz's sign and axis say little."]}, "run_times": {"this_property": ["r²SCAN+U single point with electric field gradients (30 atoms, 160 k-points, spin-polarised): 46 s on 16 vCPUs (Intel Xeon).", "r²SCAN+U single point (30 atoms, 160 k-points, spin-polarised): 65 s on 16 vCPUs (Intel Xeon).", "Together these used 30 vCPU-minutes."]}}